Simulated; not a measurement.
{"series": "Capture at the levels of La_Hf–Sn_Hf in monoclinic HfO₂", "what_changes": "the charge", "about": "These values are gathered from the members' own records, and the series may have further members that aren't given here. A pair of members is compared in the methods that have both. The methods disagree on it if two put it in opposite orders, each by more than any stated margin, and it's otherwise too close to tell if one is within that margin. Signs are counted likewise. A percentage is null where the mean size is within the margin. Agreement between methods doesn't show that they're right.", "quantities": [{"quantity": "the level above the valence band, in eV", "methods_and_checks": ["DFT, in supercells of 120 to 224 sites, with the screened hybrid HSE06, r²SCAN with 1/ε∞ of exact exchange (DD-r²SCAN), the middle-range hybrid HISS and plain r²SCAN. Each has its own band edges and its own curves, along the line between the two charges' minima. A small v is a vacancy. HSE06's levels passed their lab check, missing 55 measured ones, mostly in Si, Ge and GaN, by 0.13 eV on average (10% of the gap), while HISS's and r²SCAN's failed it. HSE06's differences within a host missed by 0.14 eV, nearly their own mean size, its only three in oxides were about 0.4 eV too shallow, and no gate oxide or silicon nitride was checked."], "members": [{"member": "(+2/+1)", "note": "Its own record has further notes. The search for starts, in HSE06 or r²SCAN, met a state well under its own lowest La_Hf–Sn_Hf(+2), at this charge or another, in which the host had rearranged further or another defect had formed. That state wasn't taken as a start. The search for starts, in HSE06 or r²SCAN, met a state well under its own lowest La_Hf–Sn_Hf(+1), at this charge or another, in which the host had rearranged further or another defect had formed. That state wasn't taken as a start.", "HSE06": 0.24, "DD-r²SCAN": 0.73, "HISS": 0.77}, {"member": "(+1/0)", "note": "Its own record has further notes. The search for starts, in HSE06 or r²SCAN, met a state well under its own lowest La_Hf–Sn_Hf(+1), at this charge or another, in which the host had rearranged further or another defect had formed. That state wasn't taken as a start.", "HSE06": 0.33, "DD-r²SCAN": 0.75, "HISS": 0.73}, {"member": "(0/-1)", "DD-r²SCAN": 1.46, "HISS": 1.44, "r²SCAN": 0.39}, {"member": "(-1/-2)", "note": "-2 is never the stable charge. Its own record has further notes.", "HSE06": 5.13, "DD-r²SCAN": 5.72, "HISS": 5.96, "r²SCAN": 4.33}, {"member": "(-2/-3)", "note": "-2 is never the stable charge. Its own record has further notes.", "HSE06": 4.37, "DD-r²SCAN": 4.91, "HISS": 5.07, "r²SCAN": 3.67}]}, {"quantity": "the mean of the two charges' relaxation energies, in eV", "methods_and_checks": ["DFT, in supercells of 120 to 224 sites, with the screened hybrid HSE06, r²SCAN with 1/ε∞ of exact exchange (DD-r²SCAN), the middle-range hybrid HISS and plain r²SCAN. Each has its own band edges and its own curves, along the line between the two charges' minima. A small v is a vacancy. These missed their lab check: 20 in HSE06, mostly in GaN, were too large by 0.17 eV on average (53% of their mean), as an offset and not a factor, though changes within a host were good to 28%."], "members": [{"member": "(+2/+1)", "note": "Its own record has further notes. HSE06's, DD-r²SCAN's and HISS's rest on an extended curve.", "HSE06": 1.15, "DD-r²SCAN": 1.31, "HISS": 1.42}, {"member": "(+1/0)", "note": "Its own record has further notes. HSE06's, DD-r²SCAN's and HISS's rest on an extended curve.", "HISS": 1.35}, {"member": "(0/-1)", "note": "HSE06's and r²SCAN's rest on an extended curve.", "HSE06": 1.32, "DD-r²SCAN": 1.38, "HISS": 1.47, "r²SCAN": 1.07}, {"member": "(-1/-2)", "note": "-2 is never the stable charge. Its own record has further notes. HSE06's, DD-r²SCAN's, HISS's and r²SCAN's rest on an extended curve.", "HSE06": 1.27, "DD-r²SCAN": 1.36, "HISS": 1.45, "r²SCAN": 1.16}, {"member": "(-2/-3)", "note": "-2 is never the stable charge. Its own record has further notes.", "HSE06": 1.19, "DD-r²SCAN": 1.26, "HISS": 1.32, "r²SCAN": 1.09}]}, {"quantity": "the classical barrier to capturing an electron, in eV, where the level is in the gap and the curves give one under 2.5", "methods_and_checks": ["DFT, in supercells of 120 to 224 sites, with the screened hybrid HSE06, r²SCAN with 1/ε∞ of exact exchange (DD-r²SCAN), the middle-range hybrid HISS and plain r²SCAN. Each has its own band edges and its own curves, along the line between the two charges' minima. A small v is a vacancy. These missed their lab check: half of 16 in HSE06 were 0.12 to 2.3 eV where the measured activation energy is under 0.09, so a high one doesn't show that the real capture is slow."], "members": [{"member": "(+2/+1)", "note": "Its own record has further notes. HSE06's is over 2.5."}, {"member": "(+1/0)", "note": "Its own record has further notes. HSE06's is over 2.5."}, {"member": "(0/-1)"}, {"member": "(-1/-2)", "note": "-2 is never the stable charge. Its own record has further notes. HSE06's, DD-r²SCAN's, HISS's and r²SCAN's rest on an extended curve.", "HSE06": 0.08, "DD-r²SCAN": 0.03}, {"member": "(-2/-3)", "note": "-2 is never the stable charge. Its own record has further notes.", "HSE06": 0.01, "DD-r²SCAN": 0.05, "HISS": 0.01, "r²SCAN": 0.01}]}, {"quantity": "the classical barrier to capturing a hole, in eV, where the level is in the gap and the curves give one under 2.5", "methods_and_checks": ["DFT, in supercells of 120 to 224 sites, with the screened hybrid HSE06, r²SCAN with 1/ε∞ of exact exchange (DD-r²SCAN), the middle-range hybrid HISS and plain r²SCAN. Each has its own band edges and its own curves, along the line between the two charges' minima. A small v is a vacancy. These missed their lab check: half of 16 in HSE06 were 0.12 to 2.3 eV where the measured activation energy is under 0.09, so a high one doesn't show that the real capture is slow."], "members": [{"member": "(+2/+1)", "note": "Its own record has further notes. HSE06's, DD-r²SCAN's and HISS's rest on an extended curve.", "DD-r²SCAN": 0.06, "HISS": 0.07}, {"member": "(+1/0)", "note": "Its own record has further notes. HSE06's, DD-r²SCAN's and HISS's rest on an extended curve.", "DD-r²SCAN": 0.03, "HISS": 0.06}, {"member": "(0/-1)", "note": "HSE06's, DD-r²SCAN's, HISS's and r²SCAN's rest on an extended curve.", "HSE06": 0.01, "DD-r²SCAN": 0.02, "HISS": 0.0, "r²SCAN": 0.08}, {"member": "(-1/-2)", "note": "-2 is never the stable charge. Its own record has further notes. HSE06's is over 2.5."}, {"member": "(-2/-3)", "note": "-2 is never the stable charge. Its own record has further notes. HSE06's is over 2.5."}]}]}